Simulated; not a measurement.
{"formula": "Li3PaSe4", "space_group": "P2/c", "property": "band gap", "method": {"name": "HSE06, without phonons or spin–orbit coupling, but for the values that name the coupling", "program": "dft", "known_error": "In our three tests on gaps that end in an empty f level, HSE06 without spin–orbit coupling lay 0 to 1.1 eV above the measured optical gap."}, "notes": ["HSE06's band edges were sought on its k-mesh, at points where the ground state's bands lie at or near their edges, and where its own levels pointed to a narrower gap. So a place that symmetry doesn't fix is usually taken from those bands, and is only rough.", "The change that spin–orbit coupling makes to the gap is from HSE06 made self-consistent with it.", "Coordinates of k are in the reciprocal axes of the conventional cell.", "The remaining notes are on the crystal's structure and ground state.", "Few compounds of Pa have been made, so a missing competing phase is likelier than usual."], "values": {"band_gap_eV": 2.26, "gap_type": "indirect", "valence_top_at": "near k = (0.43, 0, −0.49)", "conduction_bottom_at": "near k = (0.25, 0, −0.25)", "least_direct_gap_eV": 2.3, "least_direct_gap_at": "near k = (0, 0.11, 0)", "band_gap_with_spin_orbit_eV": 2.11, "gap_type_with_spin_orbit": "indirect, but nearly direct", "least_direct_gap_with_spin_orbit_eV": 2.14}, "structure": {"cell": {"a": 6.823, "b": 7.975, "c": 6.961, "beta": 110.09}, "sites": [["Li", "2e", 0, 0.1043, 0.25], ["Li", "2e", 0, 0.6425, 0.25], ["Li", "2f", 0.5, 0.8845, 0.25], ["Pa", "2f", 0.5, 0.3545, 0.25], ["Se", "4g", 0.2454, 0.1246, 0.0071], ["Se", "4g", 0.2581, 0.3856, 0.4997]], "relaxed_in": "r²SCAN", "starting_structure": "a calculated one from the Alexandria database"}, "ground_state": {"method": "r²SCAN", "program": "dft", "energy_above_hull_meV_per_atom": 0, "band_gap_eV": 1.57, "band_gap_with_spin_orbit_eV": 1.41, "magnetic_order": "none"}, "notes_on_the_results": {"notes": ["At their nearest, the two edges' k-points lie 0.24 Å⁻¹ apart."]}, "run_times": {"this_property": ["HSE06 single point with band energies, 2 runs (16 atoms): 2.4 min (20 k-points, bands at 4 k-points) and 5.6 min (36 k-points, bands at 11 k-points) on 16 vCPUs (Intel Xeon).", "HSE06+SOC single point with band energies (16 atoms, 20 k-points, bands at 4 k-points): 8.1 min on 32 vCPUs (Intel Xeon).", "Together these used 6.4 vCPU-hours."]}}